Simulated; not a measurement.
{"formula": "SbAsO3", "space_group": "P2_1/c", "property": "point defect", "of": {"defect": "N on O's site", "site": ["O", "4e", 0.3452, 0.6396, 0.4526]}, "method": {"name": "r²SCAN+rVV10 supercell at one k-point, searched from several starting structures in PBEsol, relaxed in VASP, given its energies by single points in our DFT code, corrected for its size, and set against HSE06's band edges", "program": "VASP 6.6.1 for the supercells' structures, with our DFT code for their energies, our DFT code for the band edges and the permittivity, and pydefect 0.10.1 for the correction", "known_error": "Twenty-four acceptors' levels were 0.26 eV from measured ones on average, and mostly too deep; formation energies were 0.5 eV off for Schottky and Frenkel pairs, nearly all in halides, and a like calculation of neutral oxygen vacancies was 0.8 eV off. All those tests but the oxygen vacancies' had VASP's energies for the supercells, and not our DFT code's. The cells weren't relaxed again in our DFT code, which would usually change the energies only slightly. A capture's relaxation and emission peak are more sensitive to that."}, "notes": ["Charges from +3 to −1 were calculated, in a supercell of 80 atoms whose images lie 10.2 Å apart. There, at one mean-value k-point, away from Γ, VASP relaxed 18 defect structures with PBEsol, and then, with r²SCAN+rVV10, the best at each charge that the defect held. A relaxation stops, often at its first step in the second functional, once it is predicted to gain under 4 meV more in the first or 8 meV in the second, and that gain is counted. One that runs out of steps may have up to 50 meV left. The size correction (after Kumagai and Oba) uses a static permittivity of 7.3 to 11.3 by axis. Of three sites it is on the one that is lowest at a charge of −1, by 0.07 and 0.16 eV in PBEsol. Its other charges were started only there, and on another site its levels may differ.", "N₂ and O₂ are taken as no richer than at 1000 K and 1 bar, and all else is at 0 K.", "The remaining notes are on the crystal's structure and ground state.", "The gap in r²SCAN+rVV10 is typically 20 to 30% too narrow, by our tests."], "caution": "Some of these results are doubtful; see the notes after them.", "values": {"host_band_gap_eV": 4.5, "stable_charges": null, "transition_levels": [{"charges": "+3/+1", "above_valence_band_eV": null, "below_conduction_band_eV": null}, {"charges": "+1/0", "above_valence_band_eV": null, "below_conduction_band_eV": null}, {"charges": "0/-1", "above_valence_band_eV": null, "below_conduction_band_eV": null}], "formation_energy_with_fermi_level_at_valence_band_top_eV": {"+3": null, "+2": null, "+1": null, "0": 3.37, "-1": 4.68}, "formation_energy_with_fermi_level_in_mid_gap_eV": 2.43, "growth_for_these_energies": {"favours_the_defect": "most", "chemical_potentials_from_elements_at_0_K_eV": {"N": -1.03, "O": -2.22}, "in_equilibrium_with": ["elemental As", "N₂ gas at 1000 K and 1 bar", "solid Sb₂O₃ from the Materials Project"]}, "unpaired_electrons": {"+3": null, "+1": null, "0": 1, "-1": 0}, "capture_of_a_carrier": {"charge_before": 0, "captures": "electron", "zero_phonon_line_eV": 3.19, "relaxation_energy_eV": 0.74, "mean_phonon_energy_meV": 50, "huang_rhys_factor": 14.7, "classical_barrier_to_nonradiative_capture_eV": 2.04, "emission_peak_if_radiative_eV": 2.45, "emission_width_at_300_K_eV": 0.52}}, "structure": {"cell": {"a": 4.553, "b": 13, "c": 6.735, "beta": 127.26}, "sites": [["Sb", "4e", 0.1846, 0.1444, 0.1772], ["As", "4e", 0.2801, 0.094, 0.7442], ["O", "4e", 0.0162, 0.5935, 0.6658], ["O", "4e", 0.1369, 0.2102, 0.5687], ["O", "4e", 0.3452, 0.6396, 0.4526]], "relaxed_in": "r²SCAN+rVV10", "starting_structure": "a measured one from the Crystallography Open Database"}, "ground_state": {"method": "r²SCAN+rVV10", "program": "our DFT code", "energy_above_hull_meV_per_atom": 0, "magnetic_order": "none"}, "notes_on_the_results": {"notes": ["Aligned by the mean electrostatic potential, HSE06's valence-band top lies 0.44 eV below r²SCAN+rVV10's, and its conduction-band bottom 0.31 eV above r²SCAN+rVV10's, whose gap is 3.76 eV with the supercell's settings. These values leave out spin–orbit coupling, which narrows the ground state's gap by 0.03 eV. Unless it is said below, a deep level stays put while those edges move, so its depth changes by that edge's shift.", "The formation energies and levels are from single points in our DFT code with r²SCAN+rVV10, at the same k-point, on the structures that VASP relaxed: the perfect cell's and the defect's at charges of +3, +2, +1, 0 and −1. The elements' energies are our DFT code's too, as the chemical potentials are. The structures, the spins, the orbitals that decide which states count and the relaxation that follows a capture are VASP's. So are r²SCAN's own gap and band edges above, and the energy by which the perfect crystal traps a carrier, which therefore compares only roughly with the energies here.", "A charge between +3 and +1 may be stable too.", "At a charge of −1, it has 1 As at 1.81 Å and 2 Sb at 2.02 to 2.30 Å, where O had 1 As at 1.79 Å and 1 Sb at 2.01 Å. At a charge of 0, with one unpaired electron and 56% of the atoms' spin on one N, it has 1 As at 1.79 Å and 1 Sb at 2.08 Å, where O had 1 As at 1.79 Å and 1 Sb at 2.01 Å. At a charge of +1, it has 1 As at 1.67 Å and 1 Sb at 2.07 Å, where O had 1 As at 1.79 Å and 1 Sb at 2.01 Å, and lies 0.4 Å off the site, and one As atom has moved 0.9 Å off its site. At a charge of +3, it has 1 O at 1.41 Å, where O had 1 As at 1.79 Å and 1 Sb at 2.01 Å (of which 1 Sb is now 3.74 Å away and 1 As is now 2.04 Å away), and lies 1.3 Å off the site, and one Sb atom has moved 0.9 Å away from the defect's site.", "At a charge of 0 the defect can capture an electron from the conduction-band bottom, which frees 3.19 eV. The atoms then move, by 4.2 amu^½ Å in mass-weighted distance, and give 0.74 eV to phonons, so the emission peaks at 2.45 eV. Of that relaxation, 0.21 eV is the correction for the cell's size, mostly for the ions' polarisation beyond it. The motion and its forces are only those within the cell. By the forces that set off that motion, the phonons' mean energy is 50 meV, and so the Huang–Rhys factor is 15. That makes the band 0.45 eV wide at half its height in the cold, and 0.52 eV at 300 K. The two states' parabolas cross 2.0 eV up, which is the classical barrier to capture without light. Any error in HSE06's gap passes into these energies. Stiff modes rule the phonons' mean energy, so the Huang–Rhys factor is a lower bound. The electron is taken from its band's edge, though by this method it first traps itself in this crystal, by 0.26 eV, which would lower the zero-phonon line by as much. In our tests in GaN, this method's emission peaks were 0.15 to 0.9 eV too low.", "By this method, the last hole at a charge of +3 is bound hardly more deeply, if at all, than one that traps itself in the perfect crystal, which gains 0.41 eV with its self-interaction avoided. So it may belong or pass to the host, and that charge may not be stable. Only the nearest neighbours are listed, so longer bonds may be left out. HSE06 often makes so wide a gap too narrow, by a few tenths of an eV or, in the widest, by over 2 eV, so levels may lie further from one edge or both than is given, and one just inside the true gap may be missed. The edges' error also passes into the formation energies of charged states, and of those with a shallow or localised carrier.", "With two or more holes, this defect may have a lower structure than the search found, since the atoms around it can then bond or move in more ways than were tried. So the values that this is likeliest to change aren't given, and the others are for the structures that were found."]}, "run_times": {"this_property": ["Our DFT code, r²SCAN single point (20 atoms, 30 k-points): 13 s on 4 vCPUs (AMD EPYC).", "Our DFT code, r²SCAN single point (20 atoms, 112 k-points): 9 s on 16 vCPUs (AMD EPYC).", "Our DFT code, r²SCAN single point with band energies, 2 runs (20 atoms, 30 k-points): 9 s (bands at 48 k-points) and 10 s (bands at 83 k-points) on 16 vCPUs (AMD EPYC).", "Our DFT code, r²SCAN single point with band energies, 2 runs (20 atoms): 17 s (30 k-points, bands at 20 k-points) and 18 s (72 k-points, bands at 4 k-points) on 4 vCPUs (AMD EPYC).", "Our DFT code, HSE06 single point with band energies (20 atoms, 16 k-points, bands at 3 k-points): 73 s on 16 vCPUs (AMD EPYC).", "Our DFT code, r²SCAN DFPT Γ-point phonons, permittivity and Born charges with their ground state (20 atoms, 30 k-points, further k-points of its own for the field's response): 62 s on 16 vCPUs (AMD EPYC).", "pydefect, finite-size charge corrections, 21 runs: 2 to 3 s each on 4 vCPUs, summing to 50 s.", "Our DFT code, r²SCAN+rVV10 single point, 6 runs (80 atoms, 1 k-point): from 27 s (charged cell) to 55 s (spin-polarised) on 4 vCPUs (Intel Xeon), summing to 4.0 min.", "Our DFT code, r²SCAN+rVV10 single point with band energies (20 atoms, 72 k-points, bands at 4 k-points): 33 s on 4 vCPUs (Intel Xeon).", "Its runs, timed or not, include those on the perfect crystal, and any on an element, but not those behind its hull of competing phases."]}}